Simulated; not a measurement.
{"formula": "CrTeSe4", "space_group": "P2/m", "property": "plasma frequency and Fermi velocity", "method": {"name": "r²SCAN+rVV10", "program": "The DFT code and BoltzTraP2 26.3.1", "known_error": "In our tests on 28 metals, its plasma frequencies missed the measured ones by 13% in the median and were mostly too high, most of all in the magnets Fe and FeSn, at 1.7 and 2.6 times the measured."}, "notes": ["BoltzTraP2 interpolated the bands from 371 irreducible k-points. The sums over the Fermi surface are at 300 K, without spin–orbit coupling. The plasma frequency is Drude's, unscreened. All electrons are taken to have one mean free path λ, which isn't calculated. Correlations that make electrons heavier are left out.", "These are the figures of the magnetic order that is given, and can change much with that order.", "The remaining notes are on the crystal's structure and ground state.", "Without a U, r²SCAN+rVV10 can turn an insulating sulfide or selenide with moments into a metal, as r²SCAN did GaV₄S₈ in our tests, though most such metals had no gap in HSE06 either.", "r²SCAN+rVV10 can give a metal moments that are too large, or that the real one lacks, and can choose the wrong order."], "caution": "The crystal's structure or ground state is in some doubt; see the notes after the results.", "values": {"plasma_frequency_eV": 1.73, "rms_fermi_velocity_1e5_m_per_s": 3.14, "resistivity_times_mean_free_path_1e-16_ohm_m2": 56.5, "lowest_plasma_frequency_eV": 1.43, "highest_plasma_frequency_eV": 2.07, "resistivity_times_mean_free_path_along_best_axis_1e-16_ohm_m2": 40.4, "resistivity_times_mean_free_path_along_worst_axis_1e-16_ohm_m2": 86.9, "spin_polarisation_of_current_percent": 19}, "structure": {"cell": {"a": 5.856, "b": 3.732, "c": 6.569, "beta": 91.85}, "sites": [["Cr", "1a", 0, 0, 0], ["Te", "1f", 0, 0.5, 0.5], ["Se", "2m", 0.2635, 0, 0.3108], ["Se", "2n", 0.2446, 0.5, 0.8597]], "relaxed_in": "r²SCAN+rVV10", "starting_structure": "a calculated one from the Alexandria database"}, "ground_state": {"method": "r²SCAN+rVV10", "program": "dft", "energy_above_hull_meV_per_atom": 13, "magnetic_order": "ferromagnetic", "kind_of_order_is_decided_in_this_method": false}, "notes_on_the_results": {"notes": ["The plasma frequency is 2.07 eV at 2° from [101], 1.62 along b and 1.43 at 9° from [10−1], with a root mean square of 1.73.", "The resistivity times λ is 40.4 × 10⁻¹⁶ Ω m² at 3° from [101], 59.4 along b and 86.9 at 3° from [10−1], with a harmonic mean of 56.5.", "The mean plasma frequency is 1.33 eV for the majority spin and 1.10 eV for the minority spin, which add in squares. In these sums the two spins have 0.17 and 0.11 states per eV and atom, with root-mean-square velocities of 3.11 and 3.19 × 10⁵ m/s. With one relaxation time, the current's spin polarisation is 19%, in favour of the majority spin.", "The remaining notes are on the crystal's structure and ground state.", "The magnetic order is undecided, since the lowest states are too close to rank with confidence."]}, "run_times": {"this_property": ["r²SCAN+rVV10 single point with band energies, 3 runs (6 atoms, 704 k-points, spin-polarised): from 22 s (bands at 371 k-points) to 26 s (bands at 320 k-points) on 16 vCPUs (AMD EPYC), summing to 72 s.", "BoltzTraP2, band interpolation and Boltzmann transport, 2 runs (6 atoms): 4 s (5 bands, 145 irreducible k-points) and 4 s (6 bands, 371 irreducible k-points) on 4 vCPUs (AMD EPYC).", "Together these used 20 vCPU-minutes."]}}